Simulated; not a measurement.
{"step": "SiBrI* → SiBr* + I*", "face": "tetragonal WSi₂(112)", "about": "Part of a network of reactions for the thermal atomic layer deposition of WSi2 on itself. The slab was cut from the crystal at rev-vdW-DF2's lattice (a = 3.226, c = 7.858 Å), and is 8.4 Å thick, with its lowest 57% of atoms held and Si outermost. In rev-vdW-DF2 it had the lowest surface energy of 19 endings of 9 low-index faces that aren't polar, each in its smallest cell, at chemical potentials midway between those of the film's equilibria with its two neighbouring solids. In rev-vdW-DF2's tests of this slab with Cl, CO and an adatom, a finer k-mesh than the energies' moved an energy of adsorption by up to 0.005 eV (0.3%), a wider cell (where the site was the same) by 0.04 eV (2.4%), and more held layers by 0.09 eV (5.5%), where the percentages are of those energies' mean size. Its outer atoms shift off their symmetric places, in patterns that lie within 0.02 eV a cell of one another. The film is taken to be this form of the crystal, though it may grow in another, or be amorphous.", "method": "Plane-wave PAW DFT in our DFT code. rev-vdW-DF2 made the structures and vibrations, from starts that learned potentials proposed, and r²SCAN+rVV10, optB88-vdW and RPBE are single points on those structures. optB88-vdW is close kin to rev-vdW-DF2, so their agreement shows little, and RPBE has no dispersion, so it binds large fragments too weakly. A star marks what is adsorbed. Each fragment is alone in its cell on a clean face, where a film that grows is crowded and rough. Energies are electronic, with no zero-point energy unless they say so. The slab is W24Si60, with its lowest 48 atoms held, in a cell of 1.24 nm² by 25 Å, with a dipole correction. Its k-mesh is 2×2 shifted for structures and 3×3 for energies, which are extrapolated from a Gaussian smearing of 0.2 eV. Each energy had a search for lower electronic states. rev-vdW-DF2's also tested for a magnet, and the other methods have spin only where it found one. Wavenumbers are with the slab held still, so by the reduced mass the stretch of a bond to one of its atoms is too low, by up to about half where that atom is much the lighter. Reactants and products are each at their lowest found, and apart, from runs that aren't among those timed here. Atoms count as bonded within 1.22 times the sum of their covalent radii plus 0.1 Å, and hollows of different stacking aren't told apart.", "search": "The learned potential PET-MAD began 18 scans and 40 guesses with the bonds half made, and refined the lowest, which it also tried at 24 other places. Another learned potential climbed from 32 copies of the lowest tops. DFT tried 4 of the lowest paths, and a lower one may exist. Moves between sites and conformers are taken to be faster than the step. One calculator jumped between all these structures, which is the likely cause of any warning on its trajectory's energy.", "known_errors": ["Against 15 barriers of small molecules on Ru, Rh, Ir and NiAl, derived from measurements (three are those of functionals that match molecular beams, one of them RPBE), the mean absolute error was 0.41 eV (46% of the mean size) in rev-vdW-DF2, 0.50 (55%) in r²SCAN+rVV10, 0.35 (39%) in optB88-vdW and 0.16 (18%) in RPBE. On average rev-vdW-DF2 put the 7 from the gas 0.56 eV (77%) too low, the 5 splittings on the surface 0.29 eV (31%) too low and the 3 recombinations 0.28 eV (22%) too high. In rev-vdW-DF2, 29 differences between them of over 0.2 eV (0.87 on average) were 58% off, and 86% had the right sign. So rev-vdW-DF2 missed our pass mark (0.2 eV and 25%, with differences under 50% off and 85% right in sign). RPBE met it. Trends between faces are barely tested. No measured case had a halogen, a precursor or a large ligand, or was on Mo or a silicide.", "A random 162 steps were searched again on PET-MAD alone, about three times as hard and from another seed. In rev-vdW-DF2 its top was over 0.1 eV lower (about 14% of a typical barrier) in 24, and that much higher in 11. Only 10 of the lower ones were converged saddles that lead to the products, and those were at most 0.5 eV lower.", "As a test of the program alone, VASP made r²SCAN+rVV10 single points on the same structures for 1099 steps of smaller fragments without spin. Its barriers differed from our DFT code's by a mean 0.004 eV (0.6% of their mean size), and by at most 0.03."], "outcome": "The top is a saddle that was converged on DFT's forces, with a negative curvature along its mode. DFT relaxations from its two sides gave the structures before and after it. Those could stop at 0.05 eV/Å, so either may be a shelf and no true minimum. The saddle's mode hardly changes the reacting Si–I distance, so it's mainly another motion, such as a turn, a slide or an approach to the slab.", "top_above_the_reactants_eV": {"rev-vdW-DF2": 0.05, "r²SCAN+rVV10": 0.09, "optB88-vdW": 0.08, "RPBE": 0.07, "range": "0.04 eV, of values near zero (0.04 eV without RPBE)"}, "reaction_energy_eV": {"rev-vdW-DF2": -0.29, "r²SCAN+rVV10": -0.34, "optB88-vdW": -0.29, "RPBE": -0.44, "range": "0.15 eV, 44% of their mean size (0.05 eV without RPBE)", "signs": "agree"}, "rates": {"about": "By transition-state theory, at kT/h over the highest in free energy of the top and the two sides, with no tunnelling, diffusion or count of equivalent paths. Where two fragments meet, a constant is per site, and is to be multiplied by both coverages. The adsorbate's atoms vibrate harmonically on a rigid slab, with imaginary modes and those under 50 cm⁻¹ raised to that, which understates the entropy of what is loosely bound.", "°C": [200, 300, 400], "forward": {"rev-vdW-DF2_zero_point_change_to_the_top_eV": -0.01, "rev-vdW-DF2_prefactor_over_the_top_at_300_°C_per_s": "1.6e+12", "log10_rate_constant_per_s": {"rev-vdW-DF2": [11.7, 11.8, 11.9], "r²SCAN+rVV10": [11.4, 11.5, 11.6], "optB88-vdW": [11.5, 11.6, 11.7], "RPBE": [11.5, 11.6, 11.7], "range": [0.3, 0.3, 0.3], "range_without_RPBE": [0.3, 0.3, 0.3]}}, "backward": {"rev-vdW-DF2_zero_point_change_to_the_top_eV": -0.01, "rev-vdW-DF2_prefactor_over_the_top_at_300_°C_per_s": "1.7e+12", "log10_rate_constant_per_s": {"rev-vdW-DF2": [8.7, 9.4, 9.8], "r²SCAN+rVV10": [7.7, 8.5, 9.1], "optB88-vdW": [8.5, 9.1, 9.6], "RPBE": [6.8, 7.8, 8.5], "range": [1.9, 1.6, 1.3], "range_without_RPBE": [1.0, 0.9, 0.7]}}}, "in_rev-vdW-DF2": {"apart": {"SiBrI*": "Si to 1 Si and 1 W", "I*": "I to 1 Si", "SiBr*": "Si to 2 Si and 1 W"}, "along_the_path": {"before": {"eV_against_the_top_on_the_structures_mesh": -0.04, "parting_Si2–I3_Å": 2.54, "bonded": "Si to 1 Si and 1 W"}, "top": {"eV_against_the_top_on_the_structures_mesh": 0.0, "parting_Si2–I3_Å": 2.62, "bonded": "Si to 2 Si and 1 W; I to 1 Si"}, "after": {"eV_against_the_top_on_the_structures_mesh": -0.36, "parting_Si2–I3_Å": 4.05, "bonded": "Si to 2 Si and 1 W; I to 1 Si"}}, "at_the_top": {"bonds_to_the_slab_Å": {"Si2–Si(s)": [2.35, 2.84], "Si2–W(s)": [2.52], "I3–Si(s)": [3.11]}, "own_bonds_Å": {"Br1–Si2": 2.29, "Si2–I3": 2.62}, "bader_charge_e": -0.26, "bader_charges_e": {"Br1": -0.62, "Si2": 0.73, "I3": -0.37}, "work_function_eV": {"clean": 4.63, "with_it": 4.81}, "d_band_centre_of_the_bonded_atoms_when_clean_eV": -0.31, "largest_move_of_a_slab_atom_Å": 0.4, "wavenumbers_cm-1": "18i 33 42 69 83 125 257 286 409", "structure_Å": "Br1 0.00 0.00 2.65; Si2 1.42 -1.18 1.29; I3 1.50 -3.43 2.64; W(s) 1.17 -1.64 -1.17; Si(s) 0.35 0.72 -0.53; Si(s) 3.30 -0.23 0.24; Si(s) -0.05 -3.52 -0.05"}}, "run_times": ["a search for a fragment's poses with the learned potential PET-MAD (87 atoms): 355 s on 16 vCPUs (AMD EPYC).", "a search for a step's saddles with the learned potential PET-MAD (87 atoms): 1,263 s on 16 vCPUs (Intel Xeon).", "rev-vdW-DF2 search for a saddle and its ends in our DFT code, with the learned potential PET-MAD choosing the steps, 4 runs (87 atoms): 214 to 1,302 s each on 16 vCPUs (AMD EPYC, Intel Xeon).", "rev-vdW-DF2 relaxation of a slab in our DFT code (84 atoms): 26 s on 16 vCPUs (AMD EPYC).", "rev-vdW-DF2 single point on a slab in our DFT code, with a search for lower electronic states, 3 runs (84 to 87 atoms): 16 to 225 s each on 16 vCPUs (AMD EPYC).", "r²SCAN+rVV10 single point on a slab in our DFT code, with a search for lower electronic states, 2 runs (84 to 87 atoms): 82 to 249 s each on 16 vCPUs (AMD EPYC, Intel Xeon).", "optB88-vdW single point on a slab in our DFT code, with a search for lower electronic states, 2 runs (84 to 87 atoms): 29 to 44 s each on 16 vCPUs (AMD EPYC).", "RPBE single point on a slab in our DFT code, with a search for lower electronic states, 2 runs (84 to 87 atoms): 19 to 30 s each on 16 vCPUs (AMD EPYC).", "searches for saddles and their ends with a learned potential, and not DFT (87 atoms): 18 s on one shared H100.", "rev-vdW-DF2 force constants of an adsorbate by finite differences in our DFT code (87 atoms): 262 s on 16 vCPUs (Intel Xeon)."]}